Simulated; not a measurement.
{"formula": "AgCdPuO5", "space_group": "C2/c", "property": "Bader charges", "method": {"name": "r²SCAN+U (U = 1 eV on Pu), with Bader's analysis of the density", "program": "our DFT code", "known_error": "In our tests on over 100 crystals, our DFT code's and VASP's mean charges of an element differed by 0.01 e in the median, and by about 0.3 e at most, in perchlorates, where our DFT code's match a calculation with all the electrons."}, "notes": ["Sites are numbered by element in the order of the structure's list, and are given only where an element's atoms differ by 0.05 e or more.", "A Bader charge is not an oxidation state: in a salt it's usually smaller, and in an alloy it also counts how the atoms share the space.", "Our own script averages the atoms' charges, and gives any maximum of the density on a bond between two like atoms of a non-metal or metalloid to those atoms.", "The values leave out spin–orbit coupling.", "The remaining notes are on the crystal's structure and ground state.", "With spin–orbit coupling a gap in r²SCAN+U is usually too narrow, so it needn't be nearer the real one than the gap without.", "r²SCAN+U can choose the wrong magnetic order, or give one to a crystal that really has none."], "caution": "The crystal's structure or ground state is in some doubt; see the notes after the results.", "structure": {"cell": {"a": 7.28, "b": 10.566, "c": 7.108, "beta": 109.25}, "sites": [["Ag", "4e", 0, 0.5108, 0.25], ["Cd", "4e", 0, 0.0135, 0.25], ["Pu", "4c", 0.25, 0.25, 0], ["O", "4e", 0, 0.7937, 0.25], ["O", "8f", 0.0962, 0.3202, 0.121], ["O", "8f", 0.1977, 0.0615, 0.0928]], "relaxed_in": "r²SCAN+U (U = 1 eV on Pu)", "starting_structure": "a calculated one from the Alexandria database"}, "values": {"mean_charges_e": {"Ag": 0.75, "Cd": 1.34, "Pu": 2.76, "O": -0.97}, "charges_of_unlike_sites_e": {"O1": -1.05, "O2": -0.82, "O3": -1.08}, "mean_basin_volumes_Å3": {"Ag": 19.6, "Cd": 18.0, "Pu": 13.3, "O": 14.6}}, "ground_state": {"method": "r²SCAN+U", "program": "our DFT code", "energy_above_hull_meV_per_atom": 186, "magnetic_order": "antiferromagnetic"}, "notes_on_the_results": {"notes": ["The basins leave out 4% of the cell, where the density is under 0.001 electrons per bohr³.", "The remaining notes are on the crystal's structure and ground state.", "The ground state's moments on plutonium are the spins alone, without the orbital moments that spin–orbit coupling brings. The real moments on plutonium, and their order, may be quite different, or they may vanish.", "The ground state's band edges weren't searched for again with spin–orbit coupling, so its gap with that may be too wide."]}, "run_times": {"this_property": ["Our DFT code, r²SCAN+U single point with Bader charges (32 atoms, 90 k-points, spin-polarised): 65 s on 16 vCPUs (AMD EPYC)."]}}